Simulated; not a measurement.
{"formula": "AgAsSe", "space_group": "Pnma", "property": "plasma frequency and Fermi velocity", "method": {"name": "r²SCAN+rVV10", "program": "The DFT code and BoltzTraP2 26.3.1", "known_error": "In our tests on 28 metals, its plasma frequencies missed the measured ones by 13% in the median and were mostly too high, most of all in the magnets Fe and FeSn, at 1.7 and 2.6 times the measured."}, "notes": ["BoltzTraP2 interpolated the bands from 15378 irreducible k-points. The sums over the Fermi surface are at 300 K, without spin–orbit coupling. The plasma frequency is Drude's, unscreened. All electrons are taken to have one mean free path λ, which isn't calculated. Correlations that make electrons heavier are left out.", "The remaining notes are on the crystal's structure and ground state.", "r²SCAN+rVV10 puts Cu's and Ag's filled d levels too high, so such a compound's gap is typically 0.6 to 1.1 eV too narrow, and can close."], "caution": "Some of these results are doubtful; see the notes after them.", "values": {"plasma_frequency_eV": 0.97, "rms_fermi_velocity_1e5_m_per_s": 3.41, "resistivity_times_mean_free_path_1e-16_ohm_m2": 190, "lowest_plasma_frequency_eV": 0.52, "highest_plasma_frequency_eV": 1.48, "resistivity_times_mean_free_path_along_best_axis_1e-16_ohm_m2": 88.4, "resistivity_times_mean_free_path_along_worst_axis_1e-16_ohm_m2": 539}, "structure": {"cell": {"a": 12.335, "b": 3.944, "c": 6.188}, "sites": [["Ag", "4c", 0.1579, 0.25, 0.0788], ["As", "4c", 0.0121, 0.25, 0.3721], ["Se", "4c", 0.3404, 0.25, 0.2985]], "relaxed_in": "r²SCAN+rVV10", "starting_structure": "a calculated one from the Materials Project"}, "ground_state": {"method": "r²SCAN+rVV10", "program": "dft", "energy_above_hull_meV_per_atom": 48, "magnetic_order": "none"}, "notes_on_the_results": {"notes": ["The plasma frequency is 1.48 eV along b, 0.62 along c and 0.52 along a, with a root mean square of 0.97. On their own k-mesh, these sums have 0.078 states per eV and atom at the Fermi level.", "The resistivity times λ is 88.4 × 10⁻¹⁶ Ω m² along b, 379 along c and 539 along a, with a harmonic mean of 190.", "These figures aren't quite converged: between the two densest k-meshes that were used, the lowest, the middle and the highest plasma frequency differ by 0.01, 0.01 and 0.08 eV, and their root mean square by 4%.", "In this method it has few carriers, whose number rests on a slight overlap of the bands, so these figures are only rough."]}, "run_times": {"this_property": ["r²SCAN+rVV10 single point with band energies, 33 runs (12 atoms, 160 k-points): from 12 s (bands at 56 k-points) to 2.0 min (bands at 1,071 k-points) on 16 vCPUs, summing to 25 min.", "BoltzTraP2, band interpolation and Boltzmann transport, 5 runs (12 atoms, 6 bands): from 3 s (56 irreducible k-points) to 29 s (2,142 irreducible k-points) on 4 vCPUs (AMD EPYC), summing to 45 s.", "BoltzTraP2, band interpolation and Boltzmann transport, 2 runs (12 atoms, 6 bands): 95 s (5,640 irreducible k-points) and 13 min (15,378 irreducible k-points) on 32 vCPUs (AMD EPYC).", "Together these used 14 vCPU-hours."]}}